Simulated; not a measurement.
{"formula": "Cu7Si", "space_group": "Fm-3m", "property": "surface energy and work function", "of": {"face": "(1 1 1)", "terminations": ["Cu3Si, with 4 Cu at 2.07 Å beneath it as cut", "4 Cu, with Cu3Si at 2.07 Å beneath it as cut"]}, "method": {"name": "r²SCAN on a slab", "program": "dft", "known_error": "In our r²SCAN tests, work functions were 0.2 eV too low on average and up to 0.7 (37 faces of 16 crystals), and five elements' mean surface energies within 21% of measurement; compounds' are untested."}, "notes": ["The surface stress is rough: in our test on one face of a metal, it went from 0.8 to 1.9 N/m with the mesh and the thickness.", "The cut breaks 40.5 Cu–Cu (2.53 Å) and 13.5 Cu–Si (2.53 Å) bonds per nm², for the two new faces together.", "The slab's two sides differ, so its energy and stress are their means, and any pair of numbers is in the order of the terminations.", "The slab is bare and stoichiometric. A learned potential (PET-OMat) chose its cut and starting positions, from which r²SCAN relaxed it, with its middle held. A reconstruction may have been missed, and no other thickness was tried."], "values": {"mean_surface_energy_J_per_m2": 1.43, "work_function_eV": [4.87, 4.99], "mean_tensile_surface_stress_averaged_over_directions_N_per_m": 2.6, "outer_atoms_move_out_from_slab_middle_A": [{"Cu": 0.01, "Si": -0.01}, {"Cu": -0.03}]}, "structure": {"cell": {"a": 7.167}, "sites": [["Cu", "4a", 0, 0, 0], ["Cu", "24d", 0, 0.25, 0.25], ["Si", "4b", 0.5, 0.5, 0.5]], "relaxed_in": "r²SCAN", "starting_structure": "a calculated one from the Alexandria database", "slab": {"atoms": 24, "thickness_A": 12.4, "surface_cell": {"a": 5.07, "b": 5.07, "gamma": 120.0}}}, "ground_state": {"method": "r²SCAN", "program": "dft", "energy_above_hull_meV_per_atom": 12, "magnetic_order": "none"}, "run_times": {"this_property": ["The learned potential PET-OMat, first guess at the structure, which DFT may not use (8 atoms): 11 s on 4 vCPUs (Intel Xeon).", "The learned potential PET-OMat, screening and relaxations of candidate slabs, 3 runs (at most 112 atoms): from 32 s (1 face) to 67 s (7 faces) on 16 vCPUs (AMD EPYC), summing to 2.2 min.", "r²SCAN relaxation in a fixed cell, 2 runs (24 atoms, 64 k-points, cell with vacuum, 4 steps): 59 to 86 s each on 4 vCPUs (Intel Xeon).", "r²SCAN relaxation in a fixed cell, 3 runs (40 atoms, 48 k-points, cell with vacuum, 4 steps): 53 to 75 s each on 16 vCPUs, summing to 3.3 min.", "r²SCAN single point, 5 runs: from 47 s (8 atoms, 2,299 k-points) to 3.6 min (8 atoms, 2,288 k-points) on 4 vCPUs (Intel Xeon), summing to 8.1 min.", "r²SCAN single point, 3 runs (40 atoms, 88 k-points, cell with vacuum): 67 to 84 s each on 16 vCPUs (AMD EPYC), summing to 3.6 min.", "Together these used 3.2 vCPU-hours.", "These runs were for 5 cuts of its faces together."]}}